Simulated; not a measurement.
{"formula": "AgCu2GaTe4", "space_group": "I-42m", "property": "relaxed structure and formation energy", "method": {"name": "r²SCAN+rVV10", "program": "dft"}, "notes": ["A learned potential took the relaxation's first steps, and DFT finished it. No distortion of lower symmetry was looked for, except any that an order of spins or orbitals brings, so the crystal may be unstable against one.", "The values with spin–orbit coupling rest on a further run, with no atom moved. All the others leave it out.", "The hull is built from a list of measured and predicted phases of these elements, in the same method. Most of those were relaxed by a learned potential and then loosely by DFT, which in a few left the potential's cell as it was.", "In our tests the cohesive energies of 22 transition metals missed by 0.4 eV per atom on average, and a compound carries its elements' errors in proportion.", "The states at the Fermi level are averaged over about 0.1 eV.", "The formation energy is relative to fcc Ag, fcc Cu, α-Ga and trigonal Te.", "Our list of phases has no other structure of this formula, so none was compared."], "values": {"formation_energy_eV_per_atom": -0.159, "energy_above_hull_meV_per_atom": 36, "cohesive_energy_eV_per_atom": 3.22, "band_gap_eV": 0.0, "states_at_fermi_level_per_eV_per_atom": 0.61, "unenhanced_sommerfeld_coefficient_mJ_per_K2_per_mol_of_atoms": 1.45, "density_g_per_cm3": 6.25, "volume_Å3_per_atom": 27.08, "magnetic_order": "none", "formation_energy_with_spin_orbit_eV_per_atom": -0.157, "band_gap_with_spin_orbit_eV": 0.0, "states_at_fermi_level_with_spin_orbit_per_eV_per_atom": 0.53, "dimensions_of_bonding": 3, "is_polar": false, "nearest_neighbours_Å": {"Cu–Te": 2.54, "Ga–Te": 2.62, "Ag–Te": 2.72}, "neighbours": {"Ag": "4 Te at 2.72 Å [AgTe₄ tetrahedron]", "Cu": "4 Te at 2.54 Å [CuTe₄ tetrahedron, angles 107 to 116°]", "Ga": "4 Te at 2.62 Å [GaTe₄ tetrahedron]", "Te": "2 Cu at 2.54 Å, 1 Ga at 2.62 Å and 1 Ag at 2.72 Å"}, "lowest_mixture_of_other_formulas": [{"formula": "Cu2GaTe3", "space_group": "Cc", "share_of_atoms": 0.75, "formation_energy_eV_per_atom": -0.239, "structure_is_from": "Alexandria"}, {"formula": "Ag2Te", "space_group": "P2_1/c", "share_of_atoms": 0.188, "formation_energy_eV_per_atom": -0.081, "structure_is_from": "the Materials Project"}, {"formula": "Te", "share_of_atoms": 0.062}], "energy_above_that_mixture_meV_per_atom": 36}, "structure": {"cell": {"a": 6.068, "c": 11.768}, "sites": [["Ag", "2a", 0, 0, 0], ["Cu", "4d", 0, 0.5, 0.25], ["Ga", "2b", 0, 0, 0.5], ["Te", "8i", 0.2434, 0.2434, 0.365]], "relaxed_in": "r²SCAN+rVV10", "before_relaxation": {"source": "a calculated one from the Alexandria database", "space_group": "I-42m", "cell": {"a": 6.16, "c": 11.959}, "sites": [["Ag", "2a", 0, 0, 0], ["Cu", "4d", 0, 0.5, 0.25], ["Ga", "2b", 0, 0, 0.5], ["Te", "8i", 0.2438, 0.2438, 0.3648]]}}, "notes_on_the_results": {"notes": ["Through its 4 Te, Ag shares corners with 8 Cu and 4 Ga. Through its 4 Te, Cu shares corners with 4 Ag, 4 Cu (Cu–Te–Cu 115°) and 4 Ga. Through its 4 Te, Ga shares corners with 4 Ag and 8 Cu.", "No lower state came from starting with parallel or opposed spins. The first, coarse run had moments, which died in the relaxation."], "on_the_method": {"known_error": "On compounds with a large volume per atom in our tests, it missed measured formation enthalpies by 0.06 eV per atom and volumes by 1.7% on average. Its competing phases and elements may have used any of our builds. Put on one zero, their energies agreed within 0.13 meV per atom in nine of ten, but about one magnetic run in fifty ended in another state."}}, "run_times": {"relaxation_and_ground_state": ["The learned potential PET-MAD, first guess at the structure, which DFT may not use (8 atoms): 12 s on 4 vCPUs (Intel Xeon).", "r²SCAN+rVV10 single point, 8 runs (8 atoms): from 8 s (147 k-points, light settings) to 31 s (147 k-points, spin-polarised, light settings) on 4 vCPUs, summing to 2.3 min.", "r²SCAN+rVV10 single point, 4 runs (16 atoms, 72 k-points, spin-polarised, light settings): 9 to 17 s each on 16 vCPUs (AMD EPYC), summing to 58 s.", "r²SCAN+rVV10 relaxation, 2 runs (8 atoms, 200 k-points, spin-polarised, 5 steps): 21 to 24 s each on 16 vCPUs.", "r²SCAN+rVV10 single point with band energies (8 atoms, 200 k-points, bands at 112 k-points): 15 s on 16 vCPUs (AMD EPYC).", "r²SCAN+rVV10 single point with density of states (8 atoms, 5×5×5 k-mesh, 10×10×10 k-mesh for the density of states): 11 s on 16 vCPUs (AMD EPYC).", "r²SCAN+rVV10+SOC single point with density of states (8 atoms, 5×5×5 k-mesh, 10×10×10 k-mesh for the density of states): 20 s on 16 vCPUs (AMD EPYC).", "Together these used 50 vCPU-minutes."]}}